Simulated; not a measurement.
{"property": "binding of a point defect to a dislocation", "host": "SiC", "host_structure": "zinc-blende", "dislocation": "Lomer edge dislocation", "burgers_vector": "1/2⟨110⟩, 3.08 Å long", "line": "⟨110⟩", "glide_plane": "{001}", "core": "Si core", "form": "5/7 ring (rings as seen along the line)", "defect": "Sc in place of Si", "series": ["Substitutes for Si, and its vacancy, at the Lomer edge dislocation (Si core) in 3C-SiC, by defect", "Sc in place of Si at the dislocations of 3C-SiC, by dislocation"], "definition": "The defect's energy in the perfect crystal less that at its best place found at the core, each over the same cell without it, so that a positive value means attraction. The defect is defined by the atoms added and removed, and may take any shape. The main value has the Fermi level at the middle of each method's own gap, and on each side the charge that HSE06 makes stable there, among those found. The cores' own bands keep their filling.", "cell": "A periodic cell of 560 atoms, 12.3 Å long along the line, has two straight dislocations of opposite sign. Each lies 15 Å from the nearest other, and the cell was strained to cancel its mean stress, except along the line. The two cores are chemically unlike. One dislocation takes the defect.", "method": "Plane-wave PAW DFT in our DFT code, at 0 K, with no vibrations or spin–orbit coupling. Every run has a cutoff of 330 eV (the middle of its fade, and below the program's default for many elements) and Gaussian smearing of 0.01 eV. r²SCAN relaxed the structures, at its own lattice. The values in HSE06 and a dielectric-dependent r²SCAN hybrid (15.3% exact exchange, which is 1/ε∞ in r²SCAN) are single points on those. Each supercell's energy follows our DFT code's search for lower electronic states, magnetic ones included. The reference is a perfect supercell of 576 atoms with the same length along the line. Forces are under 0.02 eV/Å, at the k-point (¼, ¼, ¼). Charged cells have Kumagai and Oba's correction, with r²SCAN's static permittivity (a mean of 9.8), and the two cells are aligned by the potential at the atoms farthest from the cores. A charge counts only where our own test finds its carriers bound to the defect, and not spread through the cell or along a core. A carrier that only a hybrid's own relaxation would trap is missed.", "search": "At the core the learned potential PET-MAD made 53 relaxations, from unlike sites and from random leaps. At each charge of the main search another learned potential relaxed 30 starts. DFT relaxed 9 structures: the lowest of those and some sites picked for their strain or bonding, and at other charges its own lowest and some with a bond opened. The perfect crystal was searched likewise, with 3 in DFT.", "known_errors": "This kind of calculation missed its small check against measurements. In Si, r²SCAN binds neutral O 44% and neutral B 90% more strongly than measured, and neutral Au 53% more weakly, though measurements average over sites. A weaker check of sites, mostly against images of nitride alloys, passed with 9 of 10: in eight cases in GaN, AlN and diamond (four from one experiment) r²SCAN puts the solute on the observed side of the core, as its size alone would, and in GaN it picks the dislocation that gathers more Al, but not the one that gathers more Mg. Binding energies in other hosts, and the charge levels, are unchecked. In 15 repeats, a cell with 1.8 times the atoms changed r²SCAN's binding by 0.025 eV (3%) on average, and by up to 0.08 eV (20%) for a charged dopant in GaAs. In 5, a longer line changed it by 0.016 eV (1%) on average. In 29 random cases, two searches from different seeds, one twice as wide and neither with exchanges of atoms, gave main values within 0.05 eV in 25. For a vacancy and an interstitial in SiC they differed by 0.6 and 0.7 eV (19 and 66%). In 6 cases the energy at some charge differed by over 0.1 eV, so the other charges and the levels are less sure. On 67 bindings in 14 semiconductors, r²SCAN in VASP differed by 0.024 eV (2%) on average, and at most by 0.18 eV (43%), for Cu in InP. That leaves out five in which VASP ended in another spin state, and those in which it gave no value. In 58 tests of r²SCAN, PBEsol and RPBE on small cells, these settings gave forces within 0.5% of those at 600 eV with the default cores.", "doubts": ["Some of these results are doubtful; see the notes after them."], "charge": {"at_the_core": -1, "in_the_perfect_crystal": -1}, "binding_energy_eV": {"r²SCAN": 2.2, "HSE06": 2.22, "dielectric-dependent r²SCAN hybrid": 2.26}, "by_charge": {"+1": {"r²SCAN at the core": "leaves holes in a band", "r²SCAN in the perfect crystal": "leaves holes in a band"}, "0": {"r²SCAN at the core": "4 C at 2.15–2.31 Å, 1.0 μB", "r²SCAN in the perfect crystal": "4 C at 2.10–2.16 Å, 1.0 μB", "binding_eV": {"r²SCAN": 2.23, "HSE06": 2.08}}, "−1": {"r²SCAN at the core": "4 C at 2.15–2.33 Å, 0.0 μB", "r²SCAN in the perfect crystal": "4 C at 2.10–2.11 Å, 0.0 μB", "binding_eV": {"r²SCAN": 2.2, "HSE06": 2.22}}}, "charge_levels": {"about": "Transitions between the charges that count, in eV above the perfect crystal's valence edge, so with no shallow, hydrogen-like ones. HSE06 has only the charges that r²SCAN makes stable in or near its gap, at the core or in the crystal. The core's are given only within the window in which the clean core stays neutral, as judged by the clean array's bands and by opening a bond to trap two carriers.", "r²SCAN": {"crystal's_gap": 1.72, "in_the_perfect_crystal": {"0/−1": 0.31}, "window": [0.34, 1.66], "at_the_core": "none found", "binding_eV_with_the_Fermi_level_at_the_window's_ends": [2.2, 2.2]}, "HSE06": {"crystal's_gap": 2.23, "in_the_perfect_crystal": {"0/−1": 0.57}, "window": [0.34, 2.18], "at_the_core": {"0/−1": 0.42}, "binding_eV_with_the_Fermi_level_at_the_window's_ends": [2.08, 2.22]}}, "by_place": {"about": "r²SCAN's binding at each unlike place that it relaxed, with the charge −1 there and in the perfect crystal. ", "columns": ["x from the core's middle (Å)", "y", "the clean site's volume (% over the crystal's)", "nearest atoms", "binding (eV)"], "rows": [[-1.7, 0.3, 14.5, "4 C at 2.15–2.33 Å", 2.2], [0.0, 2.4, 12.6, "4 C at 2.18–2.22 Å", 1.68], [-0.6, -1.9, 13.5, "4 C at 2.09–2.40 Å"], [-7.7, 4.9, 0.0, "4 C at 2.09–2.13 Å", 0.08, "between the dislocations"], [0.0, -4.4, -11.1, "4 C at 2.04 Å", -1.58]]}, "structures_in_r²SCAN": {"about": "Of the main states. Atoms are given in Å from the guest, with z along the line, and at the core y normal to {001}. The crystal's nearest neighbours are 1.89 Å apart. A Löwdin charge depends on its basis, and suits only a comparison of the two places.", "clean_core": {"period_ang": 3.08, "in_6.16_ang_of_line": {"rings_of_3_4_5_or_7_atoms": {"5": 4, "7": 4}, "atoms_without_their_four_usual_neighbours": {"Si bonded to 3 C and 1 Si": 4}}, "shortest_and_longest_bonds_ang": {"Si–C": [1.8, 2.18], "Si–Si": [2.3, 2.3]}, "least_and_greatest_bond_angle_deg": [97, 129]}, "at_the_core": {"ang_from_the_core's_middle": 1.8, "side": "level with its middle", "clean_site's_Voronoi_volume_percent_over_the_crystal's": 14.5, "clean_site's_neighbours": {"C": 4}, "electron's_potential_energy_at_the_clean_site_over_the_far_atoms'_eV": -0.41, "nearest_atoms": "4 C at 2.15–2.33 Å", "ang_off_its_site": 0.22, "host_atoms_that_moved_over_0.3_bonds": 0, "Lowdin_charge_e": 1.1, "moment_added_to_the_cell_muB": 0.0, "charge_correction_eV": 0.08, "atoms": ["Sc 0.00 0.00 0.00", "C -0.68 -1.20 1.65", "C -0.68 -1.20 -1.65", "C -1.80 1.22 0.00", "C 2.08 1.05 0.00", "Si 0.54 -2.52 -1.56", "Si 0.54 -2.52 1.56", "Si -0.30 -0.09 -3.09", "Si -0.30 -0.09 3.09", "Si -1.57 2.27 -1.52", "Si -1.57 2.27 1.52", "Si 1.85 2.12 -1.53", "Si 1.85 2.12 1.53"]}, "in_the_perfect_crystal": {"nearest_atoms": "4 C at 2.10–2.11 Å", "ang_off_its_site": 0.01, "host_atoms_that_moved_over_0.3_bonds": 0, "Lowdin_charge_e": 1.04, "moment_added_to_the_cell_muB": 0.0, "charge_correction_eV": 0.08, "atoms": ["Sc 0.00 0.00 0.00", "C 1.00 -0.71 1.71", "C 1.00 -0.71 -1.71", "C 0.00 2.11 0.00", "C -1.98 -0.71 0.00", "Si 0.02 -0.02 3.10", "Si 0.02 -0.02 -3.10", "Si -2.70 -0.02 1.54", "Si -0.88 2.55 1.54", "Si -2.70 -0.02 -1.54", "Si -0.88 2.55 -1.54", "Si 1.78 2.55 0.00", "Si -1.81 -2.53 0.00", "Si 2.69 -0.02 1.57", "Si 2.69 -0.02 -1.57", "Si 0.91 -2.53 1.57", "Si 0.91 -2.53 -1.57"]}}, "notes_on_the_results": {"doubts": ["So whatever happens over about 5 Å from a core may owe more to the cell than to a lone dislocation."]}, "run_times": ["r²SCAN relaxation of the host alone in the dipole's cell, with a search for lower electronic states, in our DFT code (560 atoms): 261 s on 16 vCPUs (AMD EPYC).", "a search of a defect's sites and shapes, with the learned potential PET-MAD, 2 runs (560 to 576 atoms): 246 to 283 s each on 16 vCPUs (AMD EPYC, Intel Xeon).", "r²SCAN relaxation of the defect in the dipole's cell, with a search for lower electronic states, in our DFT code, 9 runs (560 atoms): 22 to 141 s each on one H100.", "relaxations with a learned potential, and not DFT, 6 runs (560 to 576 atoms): 5 to 11 s each on one shared H100.", "HSE06 single point of the defect in the dipole's cell, with a search for lower electronic states, in our DFT code, 2 runs (560 atoms): 31 to 39 s each on one H100.", "HSE06 single point of the host alone in the dipole's cell, with a search for lower electronic states, in our DFT code (560 atoms): 32 s on one H100.", "r²SCAN relaxation of carriers that the clean core traps, in the dipole's cell, with a search for lower electronic states, in our DFT code, 2 runs (560 atoms): 277 to 365 s each on 16 vCPUs (AMD EPYC).", "dielectric-dependent r²SCAN hybrid single point of the defect in the dipole's cell, with a search for lower electronic states, in our DFT code (560 atoms): 49 s on one H100.", "dielectric-dependent r²SCAN hybrid single point of the host alone in the dipole's cell, with a search for lower electronic states, in our DFT code (560 atoms): 39 s on one H200.", "r²SCAN relaxation of the host alone in the perfect supercell, with a search for lower electronic states, in our DFT code (576 atoms): 245 s on 16 vCPUs (AMD EPYC).", "r²SCAN relaxation of the defect in the perfect supercell, with a search for lower electronic states, in our DFT code, 3 runs (576 atoms): 21 to 105 s each on one H100.", "HSE06 single point of the defect in the perfect supercell, with a search for lower electronic states, in our DFT code, 2 runs (576 atoms): 31 to 34 s each on one H100.", "HSE06 single point of the host alone in the perfect supercell, with a search for lower electronic states, in our DFT code (576 atoms): 29 s on one H200.", "dielectric-dependent r²SCAN hybrid single point of the defect in the perfect supercell, with a search for lower electronic states, in our DFT code (576 atoms): 42 s on one H100.", "dielectric-dependent r²SCAN hybrid single point of the host alone in the perfect supercell, with a search for lower electronic states, in our DFT code (576 atoms): 36 s on one H200."]}